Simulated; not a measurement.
{"title": "Co-reactant's ligand exchange, on α-cristobalite SiO₂(101) with 4.9 single silanols per nm²: first GaMe₃ binds at O–H and loses Me as CH₄; and in this step H₂O replaces the grafted group's Me with OH, releasing CH₄", "sort": "co-reactant's ligand exchange", "process": "Steps of this sort occur in a co-reactant's half-cycle of atomic layer deposition. These molecules and this surface are one of many combinations that were calculated for comparison, and need not be a working process.", "equation": "O–GaMe₂* + H₂O → O–GaMe(OH)* + CH₄", "notation": "A star marks what is bound to the surface. The atoms before a grafted atom count the surface's hydrogens that its ligands have taken, and it may be bonded to more. Me is methyl.", "surface": "α-cristobalite SiO₂(101) with 4.9 single silanols per nm², carrying the product of O–H* + GaMe₃ → O–GaMe₂* + CH₄. Its Ga atom is bonded to one O and one OH of the face's own", "molecules": ["GaMe₃, trimethylgallium (TMGa)", "H₂O, water", "CH₄, methane"], "series": [{"series": "on several surfaces: first GaMe₃ binds at X–H and loses Me as CH₄; and in this step H₂O replaces the grafted group's Me with OH, releasing CH₄", "what_changes": "the surface", "here": "α-cristobalite SiO₂(101) with 4.9 single silanols per nm²"}, {"series": "on α-cristobalite SiO₂(101) with 4.9 single silanols per nm²: first MMe₃ binds at O–H and loses Me as CH₄; and in this step H₂O replaces the grafted group's Me with OH, releasing CH₄", "what_changes": "the central atom M", "here": "Ga"}, {"series": "on α-cristobalite SiO₂(101) with 4.9 single silanols per nm²: first GaL₃ binds at O–H and loses L as HL; and in this step H₂O replaces the grafted group's L with OH, releasing HL", "what_changes": "the ligand L", "here": "Me"}, {"series": "on α-cristobalite SiO₂(101) with 4.9 single silanols per nm²: first a precursor of Ga binds at O–H and loses Me as CH₄; and in this step H₂O replaces the grafted group's Me with OH, releasing CH₄", "what_changes": "the rest of the precursor", "here": "GaMe₃"}, {"series": "on α-cristobalite SiO₂(101) with 4.9 single silanols per nm²: first GaMe₃ binds at O–H and loses Me as CH₄; and in this step HY replaces the grafted group's Me with Y, releasing CH₄", "what_changes": "the molecule HY", "here": "H₂O"}, {"series": "on α-cristobalite SiO₂(101) with 4.9 single silanols per nm²: first GaMe₃ binds at O–H and loses Me as CH₄; and in this step H₂O replaces the grafted group's Me with OH, releasing CH₄, with or without a helper, whose own adsorption counts in energies from the gas", "what_changes": "the helping molecule", "here": "none"}, {"series": "on α-cristobalite SiO₂(101) with 4.9 single silanols per nm²: H₂O replaces one Me of grafted GaMe₃ after another", "what_changes": "the number of ligands already replaced", "here": 0}], "method": {"slab": "The slab was cut from the bulk crystal, with two sheets of tetrahedra. Its lowest layers are held at the bulk's places, and their cut bonds are capped with H. Its top was annealed with the learned potential PET-MAD-S 1.6, and r²SCAN+rVV10 then chose among several forms. The cell has r²SCAN+rVV10's own lattice constants. For this record DFT relaxed all but the 40 held atoms of the slab's 120 (GaSi₃₂C₂H₂₁O₆₄), in a periodic cell of 12.86 by 12.86 Å at 99° (1.63 nm²) that is 25 Å high.", "dft": "Plane-wave PAW DFT in our DFT code, with a cutoff of 540 eV (around which the plane waves fade out), the Γ point alone, Gaussian smearing of 0.01 eV and a dipole correction. Each gas is one molecule in a box, at the same cutoff. Structures were converged on r²SCAN+rVV10's own forces, to 0.03 eV/Å unless a doubt says otherwise, by our optimiser, in which a learned potential only chooses the next point. Each energy is then a single point with a search for lower electronic states, magnetic ones included. The values in HSE06-D3(BJ), rev-vdW-DF2, RPBE and ωB97M-V are such single points on r²SCAN+rVV10's structures, and not those methods' own minima or saddles. RPBE has no dispersion term, so can put a state that dispersion binds, as it does a large adsorbed molecule, far too high.", "search": "Paths were searched with the potential PET-MAD (PET-MAD-S 1.6, learned from r²SCAN without spin), with D3(BJ) added. From 6 choices of reacting atoms it relaxed 201 poses with the bonds half made, tried to climb from 32 of them to saddles, and drove the bonds from 20 other starts, and found 47 paths, repeats included. The choices were of these sorts: at the grafted Ga, with the molecule's hydrogen going straight to the Me; at the grafted Ga, with the molecule's proton passed on by an OH bonded to one Si; at the grafted Ga, with the molecule's proton passed on by an OH bonded to one Ga and one Si. A second learned potential made 164 further searches for saddles and relaxed 200 poses of the adsorbed gas. 7 of the lowest paths were then tried in DFT. The record gives one that runs downhill from the gas if there is one, and otherwise the lowest, preferring those without side reactions. Each saddle has a negative curvature in DFT, and was followed down on both sides. A lower path, or another reaction altogether, may exist. Any barrier between the gas and the path's start wasn't searched for in DFT.", "clusters": "A value “on a cluster” is the slab's in ωB97M-V, plus the named method's less ωB97M-V's on C2H13GaO3Si, which is cut from each structure around the reacting atoms, with H on its 4 cut bonds. A gas is its own cluster. Those runs are our DFT code's, all-electron and scalar-relativistic, with the functionals in x2c-TZVPPall with added diffuse functions, and with no counterpoise correction. CCSD(T) is on restricted Hartree–Fock orbitals, with a frozen core and frozen natural orbitals, in x2c-TZVPPall, and MP2 adds the step to x2c-QZVPPall with diffuse functions, without extrapolating. Whatever the cluster leaves out, such as most of a molecule's binding by dispersion, stays the hybrid's. As a test of the cut, the change from r²SCAN+rVV10 to ωB97M-V in the barrier differs by 0.02 eV between cluster and slab, or 1% of that value.", "zero_point_terms": "They are harmonic, from the vibrations of 16 atoms at and around the reacting bonds, with all the others held. Each is for r²SCAN+rVV10's own states, and needn't suit a method whose value is between others.", "warnings": "The optimiser's points go through the program's interface for dynamics, which can warn of a trajectory's energy whenever the search jumps to an unrelated structure. A real change of electronic state at a given structure shows against its single point, and is then listed as a doubt."}, "known_errors": ["This sort of step missed our check against measurements. Against 4 measured apparent activation energies, of silanes with silica's OH and of water with Al–CH₃, with zero-point terms added, r²SCAN+rVV10 was off by 0.27 eV on average (31% of their mean size), and too low in 2. On the same structures the error was 0.26 eV (30%) in HSE06-D3(BJ), 0.28 eV (33%) in rev-vdW-DF2, 0.48 eV (56%) in RPBE. Of 5 differences over 0.3 eV between those cases, r²SCAN+rVV10 had the right sign in 3, and was off by 0.45 eV (55%) on average. One reference was measured in supercritical CO₂, and one is our slope through two measured rates. No barrier of a metal precursor, or on a nitride, was checked. As a rough test of energies, one molecule's ligand exchanges in r²SCAN+rVV10 released this share of a whole cycle's measured heat, which includes the film's condensation: 72% for Al₂O₃.", "In 97 random steps of this kind, searched with one potential, a second search with twice the tries found a path more than 0.1 eV lower, or one with no barrier, in 16, where barriers averaged 0.9 eV. Three slower ones hadn't ended, and neither search can find a mechanism that wasn't among its routes.", "On our structures, mostly of non-metals, VASP's single points repeated 133 of r²SCAN+rVV10's barriers to 0.008 eV on average (1% of their mean size), and 159 reaction energies to 0.012 eV (1%). A finer k-mesh moved such values by under 0.01 eV on average (under 1%), and by 0.17 eV at most.", "Energies are electronic ones, extrapolated to no smearing, with no zero-point, thermal or entropy terms and no spin–orbit coupling. They hold for this slab and coverage, and the slab's size wasn't varied for this case."], "reacting_bonds": {"site_and_mechanism": "at the grafted Ga, with the molecule's proton passed on by an OH bonded to one Ga and one Si", "bonds_to_form": ["Ga112–O121", "H122–O104", "H108–C113"], "bonds_to_break": ["O121–H122", "O104–H108", "Ga112–C113"]}, "outcome": "One saddle was found on the path.", "values": [{"quantity": "barrier", "definition": "The energy of the saddle less that of the path's start.", "eV": {"r²SCAN+rVV10": 1.16, "CCSD(T) on a cluster": 1.47, "HSE06-D3(BJ)": 1.29, "rev-vdW-DF2": 1.15, "RPBE": 1.3, "ωB97M-V": 1.44}, "agreement": "The slab's 4 methods with dispersion span 0.29 eV, or 25% of r²SCAN+rVV10's value.", "zero_point_term_to_add_eV": {"r²SCAN+rVV10": -0.14}}, {"quantity": "saddle's energy from the gas", "definition": "The energy of the saddle less that of the reactants apart. It's negative where the saddle lies below the gas's level.", "eV": {"r²SCAN+rVV10": 0.28, "CCSD(T) on a cluster": 0.63, "HSE06-D3(BJ)": 0.39, "rev-vdW-DF2": 0.34, "RPBE": 0.67, "ωB97M-V": 0.61}, "agreement": "The slab's 4 methods with dispersion agree on the sign, and span 0.33 eV, or 118% of r²SCAN+rVV10's value. RPBE, without dispersion, has the same sign as r²SCAN+rVV10.", "zero_point_term_to_add_eV": {"r²SCAN+rVV10": -0.04}}, {"quantity": "reverse barrier", "definition": "The energy of the saddle less that of the path's end.", "eV": {"r²SCAN+rVV10": 1.06, "CCSD(T) on a cluster": 1.33, "HSE06-D3(BJ)": 1.14, "rev-vdW-DF2": 1.07, "RPBE": 1.29, "ωB97M-V": 1.28}, "agreement": "The slab's 4 methods with dispersion span 0.22 eV, or 21% of r²SCAN+rVV10's value.", "zero_point_term_to_add_eV": {"r²SCAN+rVV10": -0.11}}, {"quantity": "adsorption energy", "definition": "The energy of the path's start less that of the reactants apart. It's negative where the gas binds. The value includes a change of the surface's own, in which O104–Ga112 parted. Only places near the reacting sites were searched.", "eV": {"r²SCAN+rVV10": -0.89, "CCSD(T) on a cluster": -0.84, "HSE06-D3(BJ)": -0.9, "rev-vdW-DF2": -0.81, "RPBE": -0.63, "ωB97M-V": -0.83}, "agreement": "The slab's 4 methods with dispersion agree on the sign, and span 0.09 eV, or 10% of r²SCAN+rVV10's value. RPBE, without dispersion, has the same sign as r²SCAN+rVV10.", "zero_point_term_to_add_eV": {"r²SCAN+rVV10": 0.1}}, {"quantity": "reaction energy", "definition": "The energy of the products apart less that of the reactants apart. It's negative where the step releases energy. The surface after was relaxed from this path's end, and may not be in its lowest form.", "eV": {"r²SCAN+rVV10": -0.59, "CCSD(T) on a cluster": -0.53, "HSE06-D3(BJ)": -0.58, "rev-vdW-DF2": -0.59, "RPBE": -0.65, "ωB97M-V": -0.49}, "agreement": "The slab's 4 methods with dispersion agree on the sign, and span 0.10 eV, or 17% of r²SCAN+rVV10's value. RPBE, without dispersion, has the same sign as r²SCAN+rVV10.", "zero_point_term_to_add_eV": {"r²SCAN+rVV10": 0.04}}, {"quantity": "reaction energy to the lowest product found", "definition": "The same equation's energy, to the lowest product of a separate search over sites and conformers, which a learned potential proposed and DFT relaxed. No path to that product was calculated. This case's series take this value. Its route or site, before it relaxed: at the grafted Ga, with the molecule's proton passed on by an OH bonded to one Si. In it O105 is bonded to H122 and Si82; Ga112 is bonded to O98, O121, C117 and O104; O121 is bonded to H123 and Ga112; H122 is bonded to O105.", "eV": {"r²SCAN+rVV10": -1.16, "HSE06-D3(BJ)": -1.08, "rev-vdW-DF2": -1.09, "RPBE": -1.12, "ωB97M-V": -1.07}, "agreement": "The slab's 4 methods with dispersion agree on the sign, and span 0.09 eV, or 8% of r²SCAN+rVV10's value. RPBE, without dispersion, has the same sign as r²SCAN+rVV10."}, {"quantity": "reaction energy before anything leaves", "definition": "The energy of the path's end less that of the reactants apart.", "eV": {"r²SCAN+rVV10": -0.78, "CCSD(T) on a cluster": -0.7, "HSE06-D3(BJ)": -0.75, "rev-vdW-DF2": -0.73, "RPBE": -0.62, "ωB97M-V": -0.66}, "agreement": "The slab's 4 methods with dispersion agree on the sign, and span 0.12 eV, or 15% of r²SCAN+rVV10's value. RPBE, without dispersion, has the same sign as r²SCAN+rVV10.", "zero_point_term_to_add_eV": {"r²SCAN+rVV10": 0.07}}, {"quantity": "desorption energy of what leaves", "definition": "The energy of the products apart less that of the path's end. It includes the surface's relaxation afterwards, and no barrier to it was searched for.", "eV": {"r²SCAN+rVV10": 0.19, "CCSD(T) on a cluster": 0.17, "HSE06-D3(BJ)": 0.17, "rev-vdW-DF2": 0.14, "RPBE": -0.03, "ωB97M-V": 0.18}, "agreement": "The slab's 4 methods with dispersion agree on the sign, and span 0.05 eV, or 26% of r²SCAN+rVV10's value.", "zero_point_term_to_add_eV": {"r²SCAN+rVV10": -0.03}}], "rate_constants": {"about": "log₁₀ of rates in s⁻¹ over one saddle at one site, by harmonic transition-state theory. Each takes its method's energies, and r²SCAN+rVV10's quantum vibrations of the atoms that the zero-point terms cover, with those under 50 cm⁻¹ raised to that. The spread is that of the methods with dispersion. It isn't the whole error, since tunnelling, other paths, anharmonic motion and the other atoms' entropy are left out. None is given where a barrier is too low for the theory, or from a molecule that the method binds by under 3kT. They haven't been checked against measurements, and aren't rates of growth or etching.", "tables": [{"of": "From the gas over the saddle. It's for a free site and an ideal gas at 1 Torr, and holds while adsorbed molecules mostly desorb again. None is given where they would mostly fill the site.", "rates": [{"celsius": 100, "log10_per_second": {"r²SCAN+rVV10": null, "CCSD(T) on a cluster": null, "HSE06-D3(BJ)": null, "rev-vdW-DF2": -2.2, "RPBE": -6.7, "ωB97M-V": -5.9}}, {"celsius": 200, "log10_per_second": {"r²SCAN+rVV10": -0.8, "CCSD(T) on a cluster": -4.6, "HSE06-D3(BJ)": -2.0, "rev-vdW-DF2": -1.5, "RPBE": -5.0, "ωB97M-V": -4.4}, "spread_in_decades": 3.8}, {"celsius": 300, "log10_per_second": {"r²SCAN+rVV10": -0.5, "CCSD(T) on a cluster": -3.6, "HSE06-D3(BJ)": -1.5, "rev-vdW-DF2": -1.0, "RPBE": -3.9, "ωB97M-V": -3.4}, "spread_in_decades": 3.1}, {"celsius": 400, "log10_per_second": {"r²SCAN+rVV10": -0.2, "CCSD(T) on a cluster": -2.9, "HSE06-D3(BJ)": -1.0, "rev-vdW-DF2": -0.7, "RPBE": -3.2, "ωB97M-V": -2.7}, "spread_in_decades": 2.7}]}, {"of": "From the path's start over the saddle. The molecule can desorb instead, so this doesn't rank gases by how readily they react.", "rates": [{"celsius": 100, "log10_per_second": {"r²SCAN+rVV10": -2.1, "CCSD(T) on a cluster": -6.3, "HSE06-D3(BJ)": -3.7, "rev-vdW-DF2": -1.9, "RPBE": -3.9, "ωB97M-V": -5.9}, "spread_in_decades": 4.4}, {"celsius": 200, "log10_per_second": {"r²SCAN+rVV10": 0.8, "CCSD(T) on a cluster": -2.5, "HSE06-D3(BJ)": -0.5, "rev-vdW-DF2": 0.9, "RPBE": -0.7, "ωB97M-V": -2.2}, "spread_in_decades": 3.4}, {"celsius": 300, "log10_per_second": {"r²SCAN+rVV10": 2.6, "CCSD(T) on a cluster": -0.1, "HSE06-D3(BJ)": 1.5, "rev-vdW-DF2": 2.7, "RPBE": 1.4, "ωB97M-V": 0.1}, "spread_in_decades": 2.8}, {"celsius": 400, "log10_per_second": {"r²SCAN+rVV10": 3.9, "CCSD(T) on a cluster": 1.6, "HSE06-D3(BJ)": 3.0, "rev-vdW-DF2": 4.0, "RPBE": 2.9, "ωB97M-V": 1.8}, "spread_in_decades": 2.4}]}, {"of": "Backwards from the path's end over the saddle. The molecule can desorb instead, so this doesn't rank gases by how readily they react.", "rates": [{"celsius": 100, "log10_per_second": {"r²SCAN+rVV10": -2.3, "CCSD(T) on a cluster": -6.0, "HSE06-D3(BJ)": -3.4, "rev-vdW-DF2": -2.4, "RPBE": null, "ωB97M-V": -5.2}, "spread_in_decades": 3.7}, {"celsius": 200, "log10_per_second": {"r²SCAN+rVV10": 0.3, "CCSD(T) on a cluster": -2.6, "HSE06-D3(BJ)": -0.6, "rev-vdW-DF2": null, "RPBE": null, "ωB97M-V": -2.0}}, {"celsius": 300, "log10_per_second": {"r²SCAN+rVV10": 2.0, "CCSD(T) on a cluster": null, "HSE06-D3(BJ)": null, "rev-vdW-DF2": null, "RPBE": null, "ωB97M-V": null}}]}]}, "states": {"about": "All of these are r²SCAN+rVV10's, unless a key names another method. An atom's number is its place in the cell, and a bonded neighbour is any atom within about 1.3 times the sum of the covalent radii, which at a saddle can be a mere contact. Energies count from the surface before the step, with any arriving gas far away. An imaginary wavenumber is from DFT's curvature along a direction that the optimiser's model gave, so its size is a lower limit. Stiff vibrations are the harmonic ones above 1300 cm⁻¹, of the atoms around the reacting bonds alone. A slab's gap and edges are those of the whole thin slab at its k-points, surface states and underside included, so they aren't the material's own. Where a molecule has no bound empty level, its LUMO is a state of its box. The dipole is the whole cell's, and is positive where its positive end is on top.", "in_order": [{"state": "the surface before the step", "is": "a minimum", "lengths_Å": {"H108–C113": 3.84, "O104–H108": 0.97, "Ga112–C113": 1.95}, "bonded_neighbours_Å": {"O104": "H108 0.97, Si81 1.66, Ga112 2.23", "H108": "O104 0.97", "Ga112": "O98 1.87, O104 2.23, C117 1.94, C113 1.95", "C113": "H115 1.09, H116 1.09, H114 1.09, Ga112 1.95"}, "bader_charges_e": {"O104": -1.45, "H108": 0.64, "Ga112": 1.53, "C113": -0.42}, "gap_eV": {"r²SCAN+rVV10": 5.26, "HSE06-D3(BJ)": 6.06}, "band_edges_from_the_vacuum_eV": {"r²SCAN+rVV10": {"highest_filled": -6.74, "lowest_empty": -1.47}, "HSE06-D3(BJ)": {"highest_filled": -7.34, "lowest_empty": -1.29}}, "dipole_e_Å": 0.04}, {"state": "the arriving gas", "is": "a molecule of H₂O", "lengths_Å": {"O121–H122": 0.96}, "stiff_vibrations_per_cm": [1642, 3811, 3913], "bonded_neighbours_Å": {"O121": "H122 0.96, H123 0.96", "H122": "O121 0.96"}, "bader_charges_e": {"O121": -1.13, "H122": 0.57}, "homo_lumo_gap_eV": {"r²SCAN+rVV10": 7.22, "HSE06-D3(BJ)": 7.97}}, {"state": "the path's start", "is": "a minimum", "energy_eV": -0.89, "lengths_Å": {"Ga112–O121": 2.06, "H122–O104": 1.7, "H108–C113": 4.4, "O121–H122": 0.98, "O104–H108": 0.96, "Ga112–C113": 1.95}, "bonded_neighbours_Å": {"O104": "H108 0.96, Si81 1.64", "H108": "O104 0.96", "Ga112": "O98 1.89, O121 2.06, C113 1.95, C117 1.95", "C113": "H115 1.09, H116 1.09, H114 1.09, Ga112 1.95", "O121": "H123 0.97, H122 0.98, Ga112 2.06", "H122": "O121 0.98"}, "bader_charges_e": {"O104": -1.43, "H108": 0.62, "Ga112": 1.55, "C113": -0.41, "O121": -1.25, "H122": 0.65, "sum over the atoms from the gas": 0.04}, "gap_eV": {"r²SCAN+rVV10": 5.02, "HSE06-D3(BJ)": 5.77}, "dipole_e_Å": 0.06, "other_bonds_since_the_reactants": "O104–Ga112 parted"}, {"state": "the saddle", "is": "a saddle", "energy_eV": 0.28, "lengths_Å": {"Ga112–O121": 1.92, "H122–O104": 1.37, "H108–C113": 1.33, "O121–H122": 1.07, "O104–H108": 1.33, "Ga112–C113": 2.16}, "angles_deg": {"H122–O121–Ga112": 101, "C113–Ga112–O121": 98, "O121–H122–O104": 157, "H108–O104–H122": 83, "O104–H108–C113": 166, "Ga112–C113–H108": 72}, "imaginary_wavenumber_per_cm": 1094, "bonded_neighbours_Å": {"O104": "Si81 1.60", "H108": "C113 1.33", "Ga112": "O98 1.83, O121 1.92, C117 1.93, C113 2.16", "C113": "H115 1.09, H114 1.10, H116 1.10, H108 1.33, Ga112 2.16", "O121": "H123 0.98, H122 1.07, Ga112 1.92", "H122": "O121 1.07"}, "bader_charges_e": {"O104": -1.5, "H108": 0.44, "Ga112": 1.68, "C113": -0.49, "O121": -1.28, "H122": 0.66}, "gap_eV": {"r²SCAN+rVV10": 5.81, "HSE06-D3(BJ)": 6.64}, "dipole_e_Å": 0.3, "other_bonds_since_the_reactants": "O104–Ga112 parted"}, {"state": "the path's end", "is": "a minimum", "energy_eV": -0.78, "lengths_Å": {"Ga112–O121": 1.79, "H122–O104": 0.99, "H108–C113": 1.09, "O121–H122": 1.62, "O104–H108": 2.96, "Ga112–C113": 2.93}, "bonded_neighbours_Å": {"O104": "H122 0.99, Si81 1.59", "H108": "C113 1.09", "Ga112": "O121 1.79, O98 1.83, C117 1.92", "C113": "H114 1.09, H108 1.09, H115 1.09, H116 1.09", "O121": "H123 0.97, Ga112 1.79", "H122": "O104 0.99"}, "bader_charges_e": {"O104": -1.52, "H108": 0.03, "Ga112": 1.67, "C113": -0.04, "O121": -1.27, "H122": 0.66}, "gap_eV": {"r²SCAN+rVV10": 6.0, "HSE06-D3(BJ)": 6.98}, "dipole_e_Å": 0.21, "other_bonds_since_the_reactants": "O104–Ga112 parted"}, {"state": "the surface after the step", "is": "a minimum", "lengths_Å": {"Ga112–O121": 1.79, "H122–O104": 0.99, "O121–H122": 1.63}, "stiff_vibrations_per_cm": [1447, 1449, 3043, 3126, 3146, 3186, 3644], "bonded_neighbours_Å": {"O104": "H122 0.99, Si81 1.59", "Ga112": "O121 1.79, O98 1.84, C117 1.92", "O121": "H123 0.97, Ga112 1.79", "H122": "O104 0.99"}, "bader_charges_e": {"O104": -1.51, "Ga112": 1.67, "O121": -1.26, "H122": 0.67}, "gap_eV": {"r²SCAN+rVV10": 5.98, "HSE06-D3(BJ)": 6.94}, "band_edges_from_the_vacuum_eV": {"r²SCAN+rVV10": {"highest_filled": -7.57, "lowest_empty": -1.59}, "HSE06-D3(BJ)": {"highest_filled": -8.35, "lowest_empty": -1.41}}, "dipole_e_Å": 0.01, "other_bonds_since_the_reactants": "O104–Ga112 parted"}, {"state": "the leaving gas", "is": "a molecule of CH₄", "lengths_Å": {"H108–C113": 1.09}, "bonded_neighbours_Å": {"H108": "C113 1.09", "C113": "H116 1.09, H115 1.09, H114 1.09, H108 1.09"}, "bader_charges_e": {"H108": -0.01, "C113": 0.02}, "homo_lumo_gap_eV": {"r²SCAN+rVV10": 9.74, "HSE06-D3(BJ)": 10.18}}]}, "structures": {"about": "Positions in Å of the reacting groups and the atoms that hold them, with the vacuum along +z. The slab is periodic in its plane, so two bonded atoms may be printed a cell apart. The minima and saddles are r²SCAN+rVV10's.", "the path's start": "Si81 5.09 12.33 12.77; O98 1.32 11.40 13.78; O104 4.98 11.72 14.29; H108 5.73 11.94 14.86; Ga112 1.41 10.65 15.51; C113 1.73 12.16 16.70; H114 2.55 12.78 16.31; H115 2.00 11.84 17.70; H116 0.85 12.80 16.78; C117 0.31 9.05 15.64; O121 3.32 9.91 15.36; H122 3.93 10.59 14.98; H123 3.54 9.10 14.87", "the saddle": "Si81 5.05 12.35 12.85; O98 1.42 11.37 13.83; O104 4.81 11.79 14.33; H108 3.81 12.24 15.09; Ga112 2.14 10.92 15.45; C113 3.07 12.77 16.05; H114 3.51 13.71 15.69; H115 3.50 12.56 17.03; H116 2.02 13.06 16.19; C117 0.97 10.24 16.83; O121 3.73 9.87 15.24; H122 4.38 10.57 14.76; H123 3.85 9.02 14.78", "the path's end": "Si81 5.10 12.32 12.86; O98 1.28 11.20 13.85; O104 5.04 11.77 14.35; H108 2.76 12.47 16.12; Ga112 1.72 9.93 15.09; C113 1.98 12.25 16.85; H114 1.94 13.06 17.58; H115 2.22 11.33 17.38; H116 1.01 12.19 16.37; C117 0.37 8.87 15.96; O121 3.50 9.86 15.25; H122 4.42 11.05 14.65; H123 3.94 9.05 14.91"}, "run_times": ["search for the lowest product with the learned potential PET-MAD and D3(BJ), 2 runs (123 to 125 atoms): 277 to 391 s each on 16 vCPUs (Intel Xeon).", "first guesses at the step's saddles with the learned potential PET-MAD and D3(BJ), 2 runs (123 to 125 atoms): 405 to 512 s each on 16 vCPUs (AMD EPYC).", "relaxations with a learned potential, and not DFT, 3 runs (118 to 123 atoms): 31 to 82 s each on one shared H100.", "checks of the proposed structures with the learned potential PET-MAD and D3(BJ), 3 runs (123 to 125 atoms): 38 to 216 s each on 8 vCPUs (AMD EPYC, Intel Xeon).", "r²SCAN+rVV10 relaxation in our DFT code, with the learned potential PET-MAD choosing the steps, 15 runs (112 to 123 atoms): 25 to 83 s each on 16 vCPUs (AMD EPYC, Intel Xeon).", "r²SCAN+rVV10 single point in our DFT code, with a search for lower electronic states, 18 runs (112 to 123 atoms): 40 to 100 s each on 16 vCPUs (AMD EPYC, Intel Xeon).", "r²SCAN+rVV10 relaxation of a molecule in our DFT code, with the learned potential PET-MAD choosing the steps, 4 runs (3 to 13 atoms): 12 to 44 s each on 8 vCPUs (AMD EPYC).", "r²SCAN+rVV10 single point of a molecule in our DFT code, with a search for lower electronic states, 4 runs (3 to 13 atoms): 15 to 37 s each on 8 vCPUs (AMD EPYC).", "search for the step's paths with the learned potential PET-MAD and D3(BJ) (123 atoms): 5,387 s on 16 vCPUs (AMD EPYC).", "searches for saddles and their ends with a learned potential, and not DFT, 3 runs (123 atoms): 32 to 290 s each on one shared H100.", "turning groups about their bonds, with no energies: 3 s on 4 vCPUs (AMD EPYC).", "r²SCAN+rVV10 search for saddles and their ends in our DFT code, with the learned potential PET-MAD choosing the steps (123 atoms): 935 s on 16 vCPUs (AMD EPYC).", "rev-vdW-DF2 single point in our DFT code, with a search for lower electronic states, 2 runs (118 to 120 atoms): 50 to 54 s each on 16 vCPUs (AMD EPYC).", "RPBE single point in our DFT code, with a search for lower electronic states, 2 runs (118 to 120 atoms): 27 to 40 s each on 16 vCPUs (AMD EPYC, Intel Xeon).", "HSE06-D3(BJ) single point in our DFT code, with a search for lower electronic states, 2 runs (118 to 120 atoms): 15 to 25 s each on one H200.", "ωB97M-V single point in our DFT code, with a search for lower electronic states, 2 runs (118 to 120 atoms): 27 to 28 s each on one H200.", "rev-vdW-DF2 single point of a molecule in our DFT code, with a search for lower electronic states, 2 runs (3 to 5 atoms): 11 to 14 s each on 8 vCPUs (AMD EPYC).", "RPBE single point of a molecule in our DFT code, with a search for lower electronic states, 2 runs (3 to 5 atoms): 6 to 10 s each on 8 vCPUs (AMD EPYC).", "HSE06-D3(BJ) single point of a molecule in our DFT code, with a search for lower electronic states, 2 runs (3 to 5 atoms): 12 to 14 s each on 8 vCPUs (AMD EPYC).", "ωB97M-V single point of a molecule in our DFT code, with a search for lower electronic states, 2 runs (3 to 5 atoms): 34 to 38 s each on 8 vCPUs (AMD EPYC).", "rev-vdW-DF2 single points on 4 structures in our DFT code, with a search for lower electronic states (123 atoms): 259 s on 16 vCPUs (Intel Xeon).", "RPBE single points on 4 structures in our DFT code, with a search for lower electronic states (123 atoms): 142 s on 16 vCPUs (AMD EPYC).", "HSE06-D3(BJ) single points on 4 structures in our DFT code, with a search for lower electronic states (123 atoms): 72 s on one H200.", "ωB97M-V single points on 4 structures in our DFT code, with a search for lower electronic states (123 atoms): 109 s on one H200.", "r²SCAN+rVV10 force constants by finite differences in our DFT code, 5 runs (118 to 123 atoms): 546 to 1,605 s each on 16 vCPUs (AMD EPYC, Intel Xeon).", "r²SCAN+rVV10 force constants by finite differences in our DFT code, 2 runs (3 to 5 atoms): 35 to 70 s each on 8 vCPUs (AMD EPYC).", "single points of a molecule or a capped cluster in HSE06-D3(BJ), ωB97M-V, r²SCAN+rVV10, in a triple-zeta basis, in our DFT code, 7 runs (3 to 20 atoms): 4 to 22 s each on 8 vCPUs (AMD EPYC).", "CCSD(T) of a molecule or a capped cluster in a triple-zeta basis, with MP2 in a quadruple-zeta one, in our DFT code, 5 runs (15 to 20 atoms): 30 to 79 s each on 16 vCPUs (AMD EPYC).", "CCSD(T) of a molecule or a capped cluster in a triple-zeta basis, with MP2 in a quadruple-zeta one, in our DFT code, 2 runs (3 to 5 atoms): 4 to 6 s each on 8 vCPUs (AMD EPYC)."]}